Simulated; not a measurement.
{"formula": "LaAuGa4", "space_group": "P2_1/m", "property": "relaxed structure and formation energy", "method": {"name": "r²SCAN", "program": "our DFT code", "known_error": "On alloys and other crystals with few anions or none in our tests, it missed measured formation enthalpies by 0.05 eV per atom and volumes by 1.5% on average. Its competing phases and elements may have used any of our builds. Put on one zero, their energies agreed within 0.13 meV per atom in nine of ten, but about one magnetic run in fifty ended in another state."}, "notes": ["The values with spin–orbit coupling rest on a further run, with no atom moved. All the others leave it out. In our tests on six compounds, our DFT code and VASP differed by 0.01 eV per atom on average in the coupling's effect on the formation energy.", "The hull is built from a list of measured and predicted phases of these elements, in the same method. Most of those were relaxed by a learned potential and then loosely by DFT, which in a few left the potential's cell as it was.", "In our tests the cohesive energies of 22 transition metals missed by 0.4 eV per atom on average, and a compound carries its elements' errors in proportion.", "The states at the Fermi level are averaged over about 0.1 eV.", "A label such as Ga1 counts that element's sites, in the structure's order.", "The formation energy is relative to double hcp La, fcc Au and α-Ga.", "Our list of phases has no other structure of this formula, so none was compared."], "values": {"formation_energy_eV_per_atom": -0.507, "energy_above_hull_meV_per_atom": 109, "cohesive_energy_eV_per_atom": 3.63, "band_gap_eV": 0.0, "states_at_fermi_level_per_eV_per_atom": 0.36, "unenhanced_sommerfeld_coefficient_mJ_per_K2_per_mol_of_atoms": 0.85, "density_g_per_cm3": 8.45, "volume_Å3_per_atom": 20.14, "magnetic_order": "none", "formation_energy_with_spin_orbit_eV_per_atom": -0.52, "band_gap_with_spin_orbit_eV": 0.0, "states_at_fermi_level_with_spin_orbit_per_eV_per_atom": 0.36, "dimensions_of_bonding": 3, "is_polar": false, "nearest_neighbours_Å": {"Au–Ga": 2.53, "Ga–Ga": 2.72, "La–Ga": 2.92}, "neighbours": {"La": "13 Ga at 2.92 to 3.65 Å and 2 Au at 3.44 Å", "Au": "7 Ga (1 at 2.53, 2 at 2.63 and 4 at 2.68 Å) and 2 La at 3.44 Å", "Ga1": "6 Ga (2 at 2.88, 2 at 2.96 and 2 at 2.98 Å) and 4 La at 3.34 Å", "Ga2": "1 Au at 2.53 Å, 3 La (1 at 2.92 and 2 at 3.50 Å) and 8 Ga at 2.96 to 3.15 Å", "Ga3": "3 Au (1 at 2.63 and 2 at 2.68 Å), 6 Ga at 2.72 to 3.31 Å and 3 La (1 at 3.15, 1 at 3.16 and 1 at 3.65 Å)"}, "lowest_mixture_of_other_formulas": [{"formula": "LaAuGa3", "space_group": "I4mm", "share_of_atoms": 0.556, "formation_energy_eV_per_atom": -0.729, "structure_is_by_analogy": true}, {"formula": "LaAuGa6", "space_group": "P4/mmm", "share_of_atoms": 0.444, "formation_energy_eV_per_atom": -0.474, "structure_is_from": "Alexandria"}], "energy_above_that_mixture_meV_per_atom": 109}, "structure": {"cell": {"a": 4.375, "b": 6.814, "c": 8.4, "beta": 105.21}, "sites": [["La", "2e", 0.3854, 0.25, 0.7702], ["Au", "2e", 0.7205, 0.25, 0.4428], ["Ga", "2a", 0, 0, 0], ["Ga", "2e", 0.5621, 0.25, 0.131], ["Ga", "4f", 0.1755, 0.0504, 0.3525]], "relaxed_in": "r²SCAN", "before_relaxation": {"source": "a calculated one from the Alexandria database", "space_group": "P2_1/m", "cell": {"a": 4.374, "b": 6.955, "c": 8.454, "beta": 104.78}, "sites": [["La", "2e", 0.3815, 0.25, 0.7651], ["Au", "2e", 0.7172, 0.25, 0.4405], ["Ga", "2a", 0, 0, 0], ["Ga", "2e", 0.5589, 0.25, 0.1275], ["Ga", "4f", 0.1738, 0.0482, 0.3521]]}}, "notes_on_the_results": {"notes": ["DFT reaches this structure both by itself and after a learned potential has taken the relaxation's first steps. No distortion of lower symmetry was looked for, except any that an order of spins or orbitals brings, so the crystal may be unstable against one.", "The crystal's structure is within 0.1 Å of space group Cmcm.", "No lower state came from starting with parallel spins."]}, "run_times": {"relaxation_and_ground_state": ["The learned potential PET-MAD, first guess at the structure, which DFT may not use (12 atoms): 9 s on 4 vCPUs (Intel Xeon).", "Our DFT code, r²SCAN single point, 3 runs (12 atoms): from 24 s (40 k-points, spin-polarised) to 32 s (144 k-points, light settings) on 4 vCPUs (Intel Xeon), summing to 83 s.", "Our DFT code, r²SCAN single point, 2 runs (12 atoms, 144 k-points, spin-polarised, light settings): 19 to 22 s each on 16 vCPUs (Intel Xeon).", "Our DFT code, r²SCAN relaxation, 3 runs (12 atoms): from 7 s (72 k-points, 5 steps) to 60 s (396 k-points, 5 steps) on 16 vCPUs, summing to 93 s.", "Our DFT code, r²SCAN single point with band energies (12 atoms, 192 k-points, bands at 285 k-points): 12 s on 16 vCPUs (AMD EPYC).", "Our DFT code, r²SCAN single point with density of states (12 atoms, 84 k-points, 672-point k-mesh for the density of states): 8 s on 16 vCPUs (Intel Xeon).", "Our DFT code, r²SCAN+SOC single point with density of states (12 atoms, 84 k-points, 672-point k-mesh for the density of states): 69 s on 16 vCPUs (Intel Xeon).", "Together these used 66 vCPU-minutes."]}}